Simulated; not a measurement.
{"step": "PF2* → PF* + F*", "face": "CsCl-type RuSi(110)", "about": "Part of a network of reactions for the thermal atomic layer deposition of RuSi on itself. The slab was cut from the crystal at rev-vdW-DF2's lattice (a = 2.931 Å), and is 6.3 Å thick, with its lowest 50% of atoms held and Ru and Si outermost. In rev-vdW-DF2 it had the lowest surface energy of 8 endings of 5 low-index faces that aren't polar, each in its smallest cell, at chemical potentials midway between those of the film's equilibria with its two neighbouring solids. In rev-vdW-DF2's tests of this slab with Cl, CO and an adatom, a finer k-mesh than the energies' moved an energy of adsorption by up to 0.03 eV (1.5%), a wider cell (where the site was the same) by 0.02 eV (1.1%), and more held layers by 0.04 eV (2.2%), where the percentages are of those energies' mean size. The film is taken to be this form of the crystal, though it may grow in another, or be amorphous.", "method": "Plane-wave PAW DFT in our DFT code. rev-vdW-DF2 made the structures and vibrations, from starts that learned potentials proposed, and r²SCAN+rVV10, optB88-vdW and RPBE are single points on those structures. optB88-vdW is close kin to rev-vdW-DF2, so their agreement shows little, and RPBE has no dispersion, so it binds large fragments too weakly. A star marks what is adsorbed. Each fragment is alone in its cell on a clean face, where a film that grows is crowded and rough. Energies are electronic, with no zero-point energy unless they say so. The slab is Ru32Si32, with its lowest 32 atoms held, in a cell of 0.97 nm² by 22.5 Å, with a dipole correction. Its k-mesh is 2×2 shifted for structures and 3×3 for energies, which are extrapolated from a Gaussian smearing of 0.2 eV. Each energy had a search for lower electronic states. rev-vdW-DF2's also tested for a magnet, and the other methods have spin only where it found one. Wavenumbers are with the slab held still, so by the reduced mass the stretch of a bond to one of its atoms is too low, by up to about half where that atom is much the lighter. Reactants and products are each at their lowest found, and apart, from runs that aren't among those timed here. Atoms count as bonded within 1.22 times the sum of their covalent radii plus 0.1 Å, and hollows of different stacking aren't told apart.", "search": "The learned potential PET-MAD began 18 scans and 40 guesses with the bonds half made, and refined the lowest, which it also tried at 24 other places. Another learned potential climbed from 32 copies of the lowest tops. DFT tried 1 of the lowest paths, and a lower one may exist. Moves between sites and conformers are taken to be faster than the step. One calculator jumped between all these structures, which is the likely cause of any warning on its trajectory's energy.", "known_errors": ["Against 15 barriers of small molecules on Ru, Rh, Ir and NiAl, derived from measurements (three are those of functionals that match molecular beams, one of them RPBE), the mean absolute error was 0.41 eV (46% of the mean size) in rev-vdW-DF2, 0.50 (55%) in r²SCAN+rVV10, 0.35 (39%) in optB88-vdW and 0.16 (18%) in RPBE. On average rev-vdW-DF2 put the 7 from the gas 0.56 eV (77%) too low, the 5 splittings on the surface 0.29 eV (31%) too low and the 3 recombinations 0.28 eV (22%) too high. In rev-vdW-DF2, 29 differences between them of over 0.2 eV (0.87 on average) were 58% off, and 86% had the right sign. So rev-vdW-DF2 missed our pass mark (0.2 eV and 25%, with differences under 50% off and 85% right in sign). RPBE met it. Trends between faces are barely tested. No measured case had a halogen, a precursor or a large ligand, or was on Mo or a silicide.", "A random 162 steps were searched again on PET-MAD alone, about three times as hard and from another seed. In rev-vdW-DF2 its top was over 0.1 eV lower (about 14% of a typical barrier) in 24, and that much higher in 11. Only 10 of the lower ones were converged saddles that lead to the products, and those were at most 0.5 eV lower.", "As a test of the program alone, VASP made r²SCAN+rVV10 single points on the same structures for 1099 steps of smaller fragments without spin. Its barriers differed from our DFT code's by a mean 0.004 eV (0.6% of their mean size), and by at most 0.03."], "outcome": "The top is a saddle that was converged on DFT's forces, with a negative curvature along its mode. DFT relaxations from its two sides gave the structures before and after it. Those could stop at 0.05 eV/Å, so either may be a shelf and no true minimum.", "top_above_the_reactants_eV": {"rev-vdW-DF2": 0.79, "r²SCAN+rVV10": 0.92, "optB88-vdW": 0.77, "RPBE": 0.86, "range": "0.15 eV, 18% of their mean size (0.15 eV without RPBE)"}, "reaction_energy_eV": {"rev-vdW-DF2": 0.16, "r²SCAN+rVV10": 0.22, "optB88-vdW": 0.02, "RPBE": 0.2, "range": "0.20 eV, 133% of their mean size (0.20 eV without RPBE)", "signs": "too near zero to tell"}, "rates": {"about": "By transition-state theory, at kT/h over the highest in free energy of the top and the two sides, with no tunnelling, diffusion or count of equivalent paths. Where two fragments meet, a constant is per site, and is to be multiplied by both coverages. The adsorbate's atoms vibrate harmonically on a rigid slab, with imaginary modes and those under 50 cm⁻¹ raised to that, which understates the entropy of what is loosely bound.", "°C": [200, 300, 400], "forward": {"rev-vdW-DF2_zero_point_change_to_the_top_eV": -0.04, "rev-vdW-DF2_prefactor_over_the_top_at_300_°C_per_s": "4.6e+12", "log10_rate_constant_per_s": {"rev-vdW-DF2": [4.6, 6.0, 7.0], "r²SCAN+rVV10": [3.2, 4.9, 6.1], "optB88-vdW": [4.8, 6.2, 7.2], "RPBE": [3.8, 5.4, 6.5], "range": [1.6, 1.3, 1.1], "range_without_RPBE": [1.6, 1.3, 1.1]}}, "backward": {"rev-vdW-DF2_zero_point_change_to_the_top_eV": -0.02, "rev-vdW-DF2_prefactor_over_the_top_at_300_°C_per_s": "2.9e+12", "log10_rate_constant_per_s": {"rev-vdW-DF2": [5.9, 7.1, 7.9], "r²SCAN+rVV10": [5.2, 6.5, 7.4], "optB88-vdW": [4.6, 6.0, 7.0], "RPBE": [5.6, 6.8, 7.7], "range": [1.3, 1.1, 0.9], "range_without_RPBE": [1.3, 1.1, 0.9]}}}, "in_rev-vdW-DF2": {"apart": {"PF2*": "P to 2 Ru", "F*": "F to 1 Si", "PF*": "P to 2 Ru and 1 Si"}, "along_the_path": {"before": {"eV_against_the_top_on_the_structures_mesh": -0.81, "parting_P2–F3_Å": 1.6, "bonded": "P to 2 Ru"}, "top": {"eV_against_the_top_on_the_structures_mesh": 0.0, "parting_P2–F3_Å": 2.03, "bonded": "P to 2 Ru and 2 Si; F to 1 Si"}, "after": {"eV_against_the_top_on_the_structures_mesh": -0.63, "parting_P2–F3_Å": 3.07, "bonded": "P to 2 Ru and 1 Si; F to 1 Si"}}, "at_the_top": {"bonds_to_the_slab_Å": {"P2–Ru(s)": [2.23, 2.23], "P2–Si(s)": [2.64, 2.85], "F3–Si(s)": [1.84]}, "own_bonds_Å": {"F1–P2": 1.59, "P2–F3": 2.03}, "bader_charge_e": -0.6, "bader_charges_e": {"F1": -0.77, "P2": 0.97, "F3": -0.8}, "work_function_eV": {"clean": 5.14, "with_it": 5.28}, "d_band_centre_of_the_bonded_atoms_when_clean_eV": -1.33, "largest_move_of_a_slab_atom_Å": 0.33, "wavenumbers_cm-1": "165i 103 105 160 200 283 318 421 813", "structure_Å": "F1 0.00 0.00 3.22; P2 0.29 -0.20 1.66; F3 1.91 -1.35 2.09; Si(s) -1.54 1.10 -0.10; Si(s) 2.12 -1.49 0.26; Ru(s) -0.57 -1.35 -0.04; Ru(s) 1.09 0.99 -0.04"}}, "run_times": ["a search for a fragment's poses with the learned potential PET-MAD (67 atoms): 263 s on 16 vCPUs (Intel Xeon).", "a search for a step's saddles with the learned potential PET-MAD (67 atoms): 301 s on 16 vCPUs (AMD EPYC).", "rev-vdW-DF2 search for a saddle and its ends in our DFT code, with the learned potential PET-MAD choosing the steps (67 atoms): 318 s on 16 vCPUs (AMD EPYC).", "rev-vdW-DF2 relaxation of a slab in our DFT code (64 atoms): 22 s on 16 vCPUs (AMD EPYC).", "rev-vdW-DF2 single point on a slab in our DFT code, with a search for lower electronic states, 3 runs (64 to 67 atoms): 13 to 360 s each on 16 vCPUs (AMD EPYC).", "r²SCAN+rVV10 single point on a slab in our DFT code, with a search for lower electronic states, 2 runs (64 to 67 atoms): 57 to 377 s each on 16 vCPUs (AMD EPYC, Intel Xeon).", "optB88-vdW single point on a slab in our DFT code, with a search for lower electronic states, 2 runs (64 to 67 atoms): 25 to 81 s each on 16 vCPUs (AMD EPYC, Intel Xeon).", "RPBE single point on a slab in our DFT code, with a search for lower electronic states, 2 runs (64 to 67 atoms): 15 to 28 s each on 16 vCPUs (AMD EPYC).", "searches for saddles and their ends with a learned potential, and not DFT (67 atoms): 10 s on one shared H100.", "rev-vdW-DF2 force constants of an adsorbate by finite differences in our DFT code (67 atoms): 195 s on 16 vCPUs (AMD EPYC)."]}